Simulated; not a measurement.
{"formula": "KAcTe2O8", "space_group": "C2/m", "property": "electric field gradients and quadrupole couplings", "method": {"name": "r²SCAN", "program": "dft", "known_error": "In our tests on 74 crystals, 83 quadrupole couplings of various elements lay typically 10% from the measured ones, and within 25% four times in five, though small ones can be far off."}, "notes": ["The gradients are for atoms at rest. Vzz is the tensor's principal value of largest size. A coupling is the size of eQVzz/h, for the isotope's tabulated quadrupole moment Q (Stone, IAEA, INDC(NDS)-0833, 2021). A site's number counts its element's sites in the structure's order.", "Spin–orbit coupling is left out, which can move the gradients at and beside Te. In our tests it moved some heavy elements' by next to nothing, and Bi's in Bi₂Se₃ by over half.", "We haven't compared a gradient at Ac with measurement, so the known error doesn't cover it.", "The remaining notes are on the crystal's structure and ground state.", "The gap in r²SCAN is typically 20 to 30% too narrow, by our tests."], "caution": "Some of these results are doubtful; see the notes after them.", "values": {"sites": {"K": {"Vzz_1e21_V_per_m2": 1.98, "asymmetry": 0.73, "Vzz_axis": "at 33° to its shortest bond (to O)", "isotope": "39K", "quadrupole_coupling_size_MHz": 2.88, "highest_NQR_line_MHz": 1.57}, "Ac": {"Vzz_1e21_V_per_m2": 17.5, "asymmetry": 0.27}, "Te1": {"Vzz_1e21_V_per_m2": -15.2, "asymmetry": 0.07}, "Te2": {"Vzz_1e21_V_per_m2": 14.7, "asymmetry": 0.02}, "O1": {"Vzz_1e21_V_per_m2": 12.7, "asymmetry": 0.11, "isotope": "17O", "quadrupole_coupling_size_MHz": 7.86, "highest_NQR_line_MHz": 2.35}, "O2": {"Vzz_1e21_V_per_m2": -8.17, "asymmetry": 0.21, "isotope": "17O", "quadrupole_coupling_size_MHz": 5.06, "highest_NQR_line_MHz": 1.51}, "O3": {"Vzz_1e21_V_per_m2": 14.6, "asymmetry": 0.09, "isotope": "17O", "quadrupole_coupling_size_MHz": 9.06, "highest_NQR_line_MHz": 2.71}, "O4": {"Vzz_1e21_V_per_m2": 13.7, "asymmetry": 0.18, "isotope": "17O", "quadrupole_coupling_size_MHz": 8.5, "highest_NQR_line_MHz": 2.53}, "O5": {"Vzz_1e21_V_per_m2": -11.5, "asymmetry": 0.89, "isotope": "17O", "quadrupole_coupling_size_MHz": 7.09, "highest_NQR_line_MHz": 1.91}}}, "structure": {"cell": {"a": 10.788, "b": 11.033, "c": 7.623, "beta": 125.43}, "sites": [["K", "4i", 0.1858, 0, 0.5316], ["Ac", "4g", 0, 0.2118, 0], ["Te", "4h", 0, 0.3455, 0.5], ["Te", "4i", 0.2904, 0, 0.0602], ["O", "4i", 0.0795, 0, 0.9018], ["O", "4i", 0.4823, 0, 0.6533], ["O", "8j", 0.0554, 0.2442, 0.3676], ["O", "8j", 0.1776, 0.3763, 0.0706], ["O", "8j", 0.2106, 0.379, 0.7381]], "relaxed_in": "r²SCAN", "starting_structure": "a guess, made by putting other elements into another crystal's structure, and relaxing or resizing it with learned potentials"}, "ground_state": {"method": "r²SCAN", "program": "dft", "energy_above_hull_meV_per_atom": 0, "magnetic_order": "none"}, "notes_on_the_results": {"notes": ["Where the asymmetry is near 1, Vzz's sign and axis say little."]}, "run_times": {"this_property": ["r²SCAN single point with electric field gradients (24 atoms, 120 k-points): 11 s on 16 vCPUs (AMD EPYC)."]}}